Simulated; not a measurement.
{"film": "amorphous In–Ga–Zn oxide (In:Ga:Zn = 3:1:2)", "defect": "none", "method": "Plane-wave PAW DFT in VASP 6.6.1, with the potentials In_d, Ga_d_GW, Zn, O and H, at 450 eV, in a periodic amorphous cell of about 72 metal atoms, made self-consistent at the one k-point (¼, ¼, ¼). Each run begins with a rough one in PBEsol, which in a charged cell gives a BRMIX warning, as it starts from neutral atoms. Every run is a single point at a structure that r²SCAN relaxed in our DFT code, in a cell that a learned potential had quenched. r²SCAN and LAK are meta-GGAs, and HSE06 is a screened hybrid. A shift is a core electron's binding energy, as XPS sees it, less its element's mean in the perfect cell. An initial-state shift has no hole, and is that of the depth of r²SCAN's 1s level, for the metals too. A shift with the hole comes from the cost in total energy of taking an electron from one atom's O 1s, In 3d, Ga 2p or Zn 2p shell and out of the cell, while the valence electrons relax, without spin, and the atoms and the other core electrons are held. That cost less the 1s level's depth is set against its mean over eight O, or two atoms of that metal, drawn at random from the perfect cell, and the difference is added to the initial-state shift. So a cell's drawn atoms of one element have the same mean shift in every method, and the methods' agreement on the metals is partly by construction. The crystals were relaxed in r²SCAN in VASP, and then run likewise. In, Ga and Zn count as bonded to O within 2.65, 2.35 and 2.5 Å, and to H within 2.45, 2.2 and 2.25, and H to O within 1.3.", "film's_making": "The film is modelled by 7 cubic, periodic and stoichiometric cells of 168 atoms, with no surface and no hydrogen of their own. A learned potential cooled each from a melt, at 10 K/ps from 1,900 to 700 K, at no pressure. 1 more of this film's cells was dropped for beginning to crystallise. r²SCAN relaxed the cells to zero pressure, though a cube keeps a shear stress of about 1 GPa, and aged them: it put a vacancy (neutral, and +2) or a proton at each O, or a hydride beside each metal atom, relaxed, undid that and relaxed again, and kept any form that was over 0.04 eV lower with no O–O or metal–metal bond. A wider search can still find lower ones. A sputtered or ALD film isn't made so, and its structure may differ.", "known_errors": "An initial-state shift can have the wrong sign beside a defect: in our first 450 or so defects, r²SCAN's hole added 0.4 to 1.0 eV at a hydroxyl, and took 0.3 to 1.0 eV from a metal with trapped electrons, 0.2 ± 0.1 from a hydride's metal and 0.1 ± 0.2 from an O beside a vacancy. Beside a charged defect that was alone, with no free carriers, the shifts would be roughly 0.2 eV higher for each positive charge and lower for each negative one, which can be 100% of them, and that isn't added. The few drawn atoms leave the zero of the shifts with a hole unsure by about 0.04 eV, or 8% of a shift of 0.5 eV. In five defects' cells, a cutoff of 600 eV or four k-points moved r²SCAN's shifts by at most 0.01 eV, or 2% of their mean size. Between gases, such shifts were within about 5% of those of PySCF with all electrons, though each metal had only two or three gases. No larger cell was tried, and no second code has repeated a film.", "lab_check": "Against hydroxyls' measured O 1s shifts in eight crystalline hydroxides and oxyhydroxides, r²SCAN's were 14% (0.16 eV) off on average, mostly too small, which passes our bar of 25%. LAK's and HSE06's were 12% off. In amorphous InGaZnO₄, ZnGa₂O₄ and ZnAl₂O₄, seven separations of O 1s from a metal's line, less the same in that metal's own oxide, were 92% (0.23 eV) off in r²SCAN, which misses that bar, though the sources themselves scatter by 0.1 to 0.3 eV. The shifts of metal–metal bonds in GaSe and InSe had the right sign and were 33% too small, but are too few for a test. No shift at a vacancy or a hydride was checked.", "series": "XPS shifts: perfect cells of amorphous In–Ga–Zn oxide (In:Ga:Zn = 3:1:2)", "cell": {"name": "cell 7", "atoms": "In36 Ga12 Zn24 O96", "side_Å": 12.89, "film's_density_g/cm³": 6.19}, "atoms": [{"line": "In 3d of atom 13", "neighbours": "O at 2.04, 2.09, 2.11, 2.17 and 2.23 Å; nearest metal Zn at 2.98 Å", "initial-state_shift_in_r²SCAN_eV": 0.01, "shift_with_the_hole_eV": {"r²SCAN": 0.05, "LAK": 0.03, "HSE06": 0.06}}, {"line": "In 3d of atom 17", "neighbours": "O at 2.12, 2.12, 2.14, 2.16 and 2.18 Å; nearest metal Zn at 3.00 Å", "initial-state_shift_in_r²SCAN_eV": -0.01, "shift_with_the_hole_eV": {"r²SCAN": -0.05, "LAK": -0.03, "HSE06": -0.06}}, {"line": "Ga 2p of atom 41", "neighbours": "O at 1.81, 1.87, 1.87 and 1.91 Å; nearest metal Zn at 2.99 Å", "initial-state_shift_in_r²SCAN_eV": 0.31, "shift_with_the_hole_eV": {"r²SCAN": 0.29, "LAK": 0.3, "HSE06": 0.3}}, {"line": "Ga 2p of atom 46", "neighbours": "O at 1.83, 1.83, 1.88 and 1.90 Å; nearest metal In at 3.01 Å", "initial-state_shift_in_r²SCAN_eV": 0.01, "shift_with_the_hole_eV": {"r²SCAN": 0.03, "LAK": 0.02, "HSE06": 0.02}}, {"line": "Zn 2p of atom 61", "neighbours": "O at 1.93, 1.99, 2.09 and 2.11 Å; nearest metal In at 3.00 Å", "initial-state_shift_in_r²SCAN_eV": -0.13, "shift_with_the_hole_eV": {"r²SCAN": -0.02, "LAK": -0.01, "HSE06": 0.0}}, {"line": "Zn 2p of atom 70", "neighbours": "O at 1.86, 1.95, 1.98 and 2.19 Å; nearest metal Zn at 2.85 Å", "initial-state_shift_in_r²SCAN_eV": -0.01, "shift_with_the_hole_eV": {"r²SCAN": -0.12, "LAK": -0.12, "HSE06": -0.13}}, {"line": "O 1s of atom 98", "neighbours_(and_how_many_O_each_metal_has)": "In at 2.04 Å (6 O), In at 2.08 Å (6 O), In at 2.19 Å (6 O)", "initial-state_shift_in_r²SCAN_eV": -0.34, "shift_with_the_hole_eV": {"r²SCAN": -0.39, "LAK": -0.38, "HSE06": -0.39}}, {"line": "O 1s of atom 100", "neighbours_(and_how_many_O_each_metal_has)": "Zn at 1.90 Å (4 O), In at 2.05 Å (5 O), In at 2.08 Å (6 O)", "initial-state_shift_in_r²SCAN_eV": -0.2, "shift_with_the_hole_eV": {"r²SCAN": -0.22, "LAK": -0.22, "HSE06": -0.23}}, {"line": "O 1s of atom 101", "neighbours_(and_how_many_O_each_metal_has)": "Zn at 1.95 Å (4 O), Ga at 1.96 Å (5 O), Zn at 1.97 Å (4 O), Zn at 2.07 Å (4 O)", "initial-state_shift_in_r²SCAN_eV": 0.44, "shift_with_the_hole_eV": {"r²SCAN": 0.55, "LAK": 0.53, "HSE06": 0.55}}, {"line": "O 1s of atom 109", "neighbours_(and_how_many_O_each_metal_has)": "In at 2.09 Å (6 O), Zn at 2.15 Å (5 O), In at 2.21 Å (6 O), In at 2.29 Å (6 O)", "initial-state_shift_in_r²SCAN_eV": -0.3, "shift_with_the_hole_eV": {"r²SCAN": -0.48, "LAK": -0.47, "HSE06": -0.48}}, {"line": "O 1s of atom 112", "neighbours_(and_how_many_O_each_metal_has)": "Ga at 1.89 Å (5 O), In at 2.14 Å (6 O), In at 2.21 Å (6 O), In at 2.37 Å (5 O)", "initial-state_shift_in_r²SCAN_eV": -0.27, "shift_with_the_hole_eV": {"r²SCAN": -0.22, "LAK": -0.22, "HSE06": -0.2}}, {"line": "O 1s of atom 121", "neighbours_(and_how_many_O_each_metal_has)": "In at 2.09 Å (5 O), In at 2.15 Å (7 O), Zn at 2.17 Å (5 O), In at 2.18 Å (5 O)", "initial-state_shift_in_r²SCAN_eV": 0.1, "shift_with_the_hole_eV": {"r²SCAN": -0.01, "LAK": 0.0, "HSE06": 0.01}}, {"line": "O 1s of atom 138", "neighbours_(and_how_many_O_each_metal_has)": "Ga at 1.82 Å (4 O), Zn at 1.91 Å (4 O), In at 2.13 Å (6 O)", "initial-state_shift_in_r²SCAN_eV": -0.1, "shift_with_the_hole_eV": {"r²SCAN": 0.13, "LAK": 0.14, "HSE06": 0.12}}, {"line": "O 1s of atom 153", "neighbours_(and_how_many_O_each_metal_has)": "Zn at 1.95 Å (4 O), In at 2.06 Å (6 O), In at 2.08 Å (5 O)", "initial-state_shift_in_r²SCAN_eV": -0.33, "shift_with_the_hole_eV": {"r²SCAN": -0.37, "LAK": -0.39, "HSE06": -0.38}}], "initial-state_shifts_of_all_its_atoms_in_r²SCAN_eV": {"In": {"atoms": 36, "standard_deviation": 0.25, "least": -0.58, "most": 0.66, "mean_by_neighbours,_where_three_or_more_have_them": {"the 13 with 5 O": 0.18, "the 22 with 6 O": -0.12}}, "Ga": {"atoms": 12, "standard_deviation": 0.13, "least": -0.2, "most": 0.31, "mean_by_neighbours,_where_three_or_more_have_them": {"the 9 with 4 O": 0.01, "the 3 with 5 O": -0.02}}, "Zn": {"atoms": 24, "standard_deviation": 0.23, "least": -0.37, "most": 0.43, "mean_by_neighbours,_where_three_or_more_have_them": {"the 18 with 4 O": -0.01, "the 5 with 5 O": -0.04}}, "O": {"atoms": 96, "standard_deviation": 0.31, "least": -0.73, "most": 0.93, "mean_by_neighbours,_where_three_or_more_have_them": {"the 4 with In2Ga": -0.08, "the 3 with In2Ga2": 0.33, "the 11 with In2GaZn": 0.1, "the 6 with In2Zn": -0.23, "the 9 with In2Zn2": 0.08, "the 3 with In3": -0.41, "the 19 with In3Zn": -0.09, "the 11 with In4": 0.0, "the 8 with InGaZn": -0.16, "the 7 with InGaZn2": 0.36}}}, "mean_binding_energy_of_O_1s_less_a_metal_line's,_less_the_same_in_its_crystalline_oxide_eV": {"In 3d, against In₂O₃": {"r²SCAN": 0.0, "LAK": -0.01, "HSE06": -0.03}, "Ga 2p, against β-Ga₂O₃": {"r²SCAN": -0.44, "LAK": -0.43, "HSE06": -0.46}, "Zn 2p, against ZnO": {"r²SCAN": -0.44, "LAK": -0.45, "HSE06": -0.39}}, "mean_seconds_for_one_hole_on_16_vCPUs,_with_the_last_two_starting_from_r²SCAN's_orbitals": {"the start in PBEsol": 248, "r²SCAN": 440, "LAK": 557, "HSE06": 2692}, "run_times": ["r²SCAN ground state, with core levels and field gradients, in VASP (168 atoms): 721 s on 16 vCPUs (AMD EPYC).", "single points with a core hole in r²SCAN, then LAK, then HSE06, in VASP, 14 runs (168 atoms): 3,226 to 4,796 s each on 16 vCPUs (AMD EPYC, Intel Xeon).", "LAK ground state, with core levels and field gradients, in VASP (168 atoms): 786 s on 16 vCPUs (AMD EPYC).", "HSE06 ground state, with core levels and field gradients, in VASP (168 atoms): 3,042 s on 16 vCPUs (AMD EPYC)."]}